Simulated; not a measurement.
{"formula": "C4H12CaO10", "space_group": "P-1", "property": "orbital make-up of the electronic states", "method": {"name": "r²SCAN+rVV10, with Löwdin's projections of the states", "program": "our DFT code", "known_error": "In our tests on 61 crystals, our DFT code and VASP agreed within 0.05 eV on a centre and 1 point on a share nine times in ten, but another choice of orbitals often changes a share by 10 to 60% of itself, and typically moves a centre by 0.1 eV, or by 0.3 for an early metal's d and 0.7 for a metal's p."}, "notes": ["Our DFT code projects the states on free atoms' orbitals, made orthogonal by Löwdin's method, and our own script averages over energy, so counts and shares are approximate.", "A shell's centre is the mean energy of the middle 80% of its filled states, over all its element's atoms, and its marks are the means around their 10% and 90% points. Its count includes its share of the bonds, so a formally empty shell has one too.", "What a shell has below the lowest energy that is counted, as in the 2s bands of N, O and F, is left out, so its count can be short.", "Energies are from the valence-band top, and states are counted down to −12 eV. A shell may have gaps between its marks, so its centre is a mean and needn't be a level. Weight in a distant band can pull a mark far out, and the centre too.", "The shares of the highest filled and the lowest empty state are means over any states that are degenerate with them. Those within 0.3 eV can differ, since a flatter band nearby can outweigh that state.", "The rest of the states lies in shells that aren't named, such as most elements' outer s, or in no orbital, as between the atoms. Most metals' empty p shells aren't projected on, so their neighbours' counts and shares take in part of that weight.", "The empty d shell of Ca is projected on for the shares, and not for the counts.", "The d shell of Ca is wide enough to take in part of the neighbours' states, so its weight in the filled states can be too high.", "The remaining notes are on the crystal's structure and ground state.", "The gap in r²SCAN+rVV10 is typically 20 to 30% too narrow, by our tests."], "values": {"filled_shells": {"H 1s": {"electrons_per_atom": 0.4, "centre_eV": -6.53, "lower_mark_eV": -8.5, "upper_mark_eV": -2.6}, "C 2p": {"electrons_per_atom": 2.2, "centre_eV": -5.67, "lower_mark_eV": -9.3, "upper_mark_eV": -1.5}, "O 2p": {"electrons_per_atom": 4.9, "centre_eV": -3.52, "lower_mark_eV": -7.5, "upper_mark_eV": -0.9}}, "shares_within_0.3_eV_of_the_valence_band_top_percent": {"O 2p": 73, "C 2p": 21, "H 1s": 2, "the rest": 3}, "shares_within_0.3_eV_of_the_conduction_band_bottom_percent": {"C 2p": 52, "O 2p": 33, "H 1s": 7, "Ca 3d": 1, "the rest": 7}, "shares_of_the_highest_filled_state_percent": {"O 2p": 73, "C 2p": 22, "H 1s": 1, "the rest": 4}, "shares_of_the_lowest_empty_state_percent": {"C 2p": 52, "O 2p": 34, "H 1s": 6, "Ca 3d": 1, "the rest": 6}}, "structure": {"cell": {"a": 6.097, "b": 8.205, "c": 10.229, "alpha": 94.67, "beta": 105.09, "gamma": 108.43}, "sites": [["Ca", "2i", 0.1491, 0.3026, 0.2263], ["H", "2i", 0.0217, 0.2542, 0.7937], ["H", "2i", 0.1827, 0.5112, 0.9313], ["H", "2i", 0.1804, 0.9419, 0.045], ["H", "2i", 0.2122, 0.8629, 0.6338], ["H", "2i", 0.2542, 0.7834, 0.0328], ["H", "2i", 0.2306, 0.0195, 0.4097], ["H", "2i", 0.2825, 1.008, 0.7668], ["H", "2i", 0.2636, 0.2613, 0.6283], ["H", "2i", 0.3315, 0.5265, 0.5684], ["H", "2i", 0.3881, 0.1937, 0.0352], ["H", "2i", 0.4726, 0.1715, 0.4435], ["H", "2i", 0.5122, 0.1589, 0.178], ["C", "2i", 0.0778, 0.369, 0.746], ["C", "2i", 0.1222, 0.6522, 0.3856], ["C", "2i", 0.3108, 0.3745, 0.7087], ["C", "2i", 0.488, 0.3566, 0.837], ["O", "2i", 0.1113, 0.8168, 0.004], ["O", "2i", 0.1185, 0.5232, 0.8348], ["O", "2i", 0.1834, 0.5222, 0.4091], ["O", "2i", 0.2168, 0.8818, 0.7303], ["O", "2i", 0.2129, 0.7997, 0.4636], ["O", "2i", 0.2978, 0.1417, 0.4013], ["O", "2i", 0.3272, 0.5137, 0.1003], ["O", "2i", 0.3541, 0.152, 0.1175], ["O", "2i", 0.416, 0.5319, 0.6668], ["O", "2i", 0.4336, 0.2099, 0.8752]], "relaxed_in": "r²SCAN+rVV10", "starting_structure": "a measured one from the Crystallography Open Database"}, "ground_state": {"method": "r²SCAN+rVV10", "program": "our DFT code", "energy_above_hull_meV_per_atom": 71, "magnetic_order": "none"}, "notes_on_the_results": {"notes": ["The remaining notes are on the crystal's structure and ground state.", "Its volume ends 5% smaller than in the measured structure from which it began. The calculation leaves out thermal and zero-point expansion."]}, "run_times": {"this_property": ["Our DFT code, r²SCAN+rVV10 single point with density of states, 2 runs (54 atoms, 60 k-points, 480-point k-mesh for the density of states): 1.9 to 2.4 min each on 16 vCPUs (AMD EPYC).", "Of these, the runs added for the analysis of the shells (methods run: r²SCAN+rVV10) used 31 vCPU-minutes.", "Of these, the runs added for the analysis of the band edges (methods run: r²SCAN+rVV10) used 38 vCPU-minutes.", "A calculation may also rest on runs that weren't added for it."]}}